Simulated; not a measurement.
{"formula": "SrAuCrTe3", "space_group": "P2_1/m", "property": "magnetic moments under pressure", "method": {"name": "r²SCAN+rVV10, from cells of slightly less and more volume with the shape and atoms relaxed, at 0 K", "program": "dft", "known_error": "In our tests of r²SCAN on three strongly magnetic metals, the net moment's fall with pressure was within 12% of the measured one in two of them, but three times too small in YFe₂, and in 29 crystals whose d ln m/d ln V was 1 or more, another meta-GGA found no magnetic order in half, and typically differed by a factor of two in the rest."}, "notes": ["The values leave out spin–orbit coupling.", "The remaining notes are on the crystal's structure and ground state.", "r²SCAN+rVV10 can give a metal moments that are too large, or that the real one lacks, and can choose the wrong order."], "caution": "The crystal's structure or ground state is in some doubt; see the notes after the results.", "values": {"log_moment_slope_with_log_volume": 0.43, "hydrostatic_bulk_modulus_GPa": 41.0}, "structure": {"cell": {"a": 8.181, "b": 4.237, "c": 9.631, "beta": 101.91}, "sites": [["Sr", "2e", 0.1875, 0.25, 0.2715], ["Au", "2e", 0.0734, 0.25, 0.5857], ["Cr", "2e", 0.662, 0.25, 0.1511], ["Te", "2e", 0.1204, 0.25, 0.8788], ["Te", "2e", 0.5629, 0.25, 0.8607], ["Te", "2e", 0.7082, 0.25, 0.4509]], "relaxed_in": "r²SCAN+rVV10", "starting_structure": "a calculated one from the Open Quantum Materials Database"}, "ground_state": {"method": "r²SCAN+rVV10", "program": "dft", "energy_above_hull_meV_per_atom": 85, "magnetic_order": "antiferromagnetic"}, "notes_on_the_results": {"notes": ["With 2% less and more volume (steps of 0.02 in ln V), and the shape and atoms relaxed, in the same magnetic order, the pressure changes by +0.86 and −0.78 GPa, which is a bulk modulus of 41.0 GPa. Each 1% of volume changes a by 0.68%, b by 0.20% and c by 0.11%, and the angles too.", "The integral of the spin density's size, which is 0.69 μB per atom, changes by −0.84% when squeezed and by +0.87% when stretched, so d ln m/d ln V is 0.43.", "The remaining notes are on the crystal's structure and ground state.", "The ground state's bands, in r²SCAN+rVV10, touch or overlap only slightly, and that functional can close a real gap."]}, "run_times": {"this_property": ["r²SCAN+rVV10 relaxation in a fixed cell, 7 runs (24 atoms, 140 k-points, spin-polarised): from 96 s (3 steps) to 3.5 min (7 steps) on 16 vCPUs (AMD EPYC), summing to 17 min."]}}